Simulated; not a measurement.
{"formula": "C10H12N2OS2", "space_group": "P-1", "property": "electric field gradients and quadrupole couplings", "method": {"name": "r²SCAN+rVV10", "program": "dft", "known_error": "In our tests on 74 crystals, 83 quadrupole couplings of various elements lay typically 10% from the measured ones, and within 25% four times in five, though small ones can be far off."}, "notes": ["The gradients are for atoms at rest. Vzz is the tensor's principal value of largest size. A coupling is the size of eQVzz/h, for the isotope's tabulated quadrupole moment Q (Stone, IAEA, INDC(NDS)-0833, 2021). A site's number counts its element's sites in the structure's order.", "Our tests had no ²H, and no ¹⁴N in a molecule. Where water or a CH₃, NH₃ or NH₄ group turns, a measured coupling is an average, and can be far smaller.", "The remaining notes are on the crystal's structure and ground state.", "In a crystal of molecules, the gap in r²SCAN+rVV10 was typically 35 to 45% narrower than by G₀W₀ in our tests."], "caution": "Some of these results are doubtful; see the notes after them.", "structure": {"cell": {"a": 4.543, "b": 11.183, "c": 11.675, "alpha": 66.56, "beta": 86.38, "gamma": 91.37}, "sites": [["C", "2i", 0.0237, 0.3038, 0.1055], ["C", "2i", 0.0728, 0.1535, 0.3179], ["C", "2i", 0.0899, 0.3445, 0.5712], ["C", "2i", 0.1271, 0.7795, 0.64], ["C", "2i", 0.1552, 0.1952, 0.1893], ["C", "2i", 0.1756, 0.627, 0.8533], ["C", "2i", 0.1751, 0.1298, 0.7844], ["C", "2i", 0.2474, 0.6673, 0.725], ["C", "2i", 0.3708, 0.1316, 0.14], ["C", "2i", 0.459, 0.5148, 0.2419], ["H", "2i", 0.0781, 0.3339, 0.0058], ["H", "2i", 0.1466, 0.6778, 0.4053], ["H", "2i", 0.137, 0.3855, 0.47], ["H", "2i", 0.1711, 0.0687, 0.384], ["H", "2i", 0.1703, 0.4122, 0.6097], ["H", "2i", 0.1917, 0.8109, 0.541], ["H", "2i", 0.2359, 0.9674, 0.9419], ["H", "2i", 0.2729, 0.5433, 0.9207], ["H", "2i", 0.3219, 0.4972, 0.1759], ["H", "2i", 0.3238, 0.5518, 0.2995], ["H", "2i", 0.3611, 0.4126, 0.8084], ["H", "2i", 0.4206, 0.1732, 0.0382], ["O", "2i", 0.4283, 0.6036, 0.6745], ["N", "2i", 0.3017, 0.0182, 0.8481], ["N", "2i", 0.4985, 0.0302, 0.2113], ["S", "2i", 0.0637, 0.8065, 0.143], ["S", "2i", 0.2872, 0.1974, 0.6247]], "relaxed_in": "r²SCAN+rVV10", "starting_structure": "a measured one from the Crystallography Open Database"}, "values": {"sites": {"C1": {"Vzz_1e21_V_per_m2": 2.98, "asymmetry": 0.12}, "C2": {"Vzz_1e21_V_per_m2": 3.23, "asymmetry": 0.09}, "C3": {"Vzz_1e21_V_per_m2": 2.68, "asymmetry": 0.1}, "C4": {"Vzz_1e21_V_per_m2": 2.35, "asymmetry": 0.33}, "C5": {"Vzz_1e21_V_per_m2": 2.0, "asymmetry": 0.46}, "C6": {"Vzz_1e21_V_per_m2": 1.79, "asymmetry": 0.29}, "C7": {"Vzz_1e21_V_per_m2": 2.16, "asymmetry": 0.55}, "C8": {"Vzz_1e21_V_per_m2": -3.61, "asymmetry": 0.07}, "C9": {"Vzz_1e21_V_per_m2": 2.61, "asymmetry": 0.43}, "C10": {"Vzz_1e21_V_per_m2": 4.58, "asymmetry": 0.05}, "H1": {"Vzz_1e21_V_per_m2": 2.85, "asymmetry": 0.07, "isotope": "2H", "quadrupole_coupling_size_MHz": 0.197, "highest_NQR_line_MHz": 0.151}, "H2": {"Vzz_1e21_V_per_m2": 2.74, "asymmetry": 0.04, "isotope": "2H", "quadrupole_coupling_size_MHz": 0.189, "highest_NQR_line_MHz": 0.144}, "H3": {"Vzz_1e21_V_per_m2": 2.83, "asymmetry": 0.04, "isotope": "2H", "quadrupole_coupling_size_MHz": 0.196, "highest_NQR_line_MHz": 0.149}, "H4": {"Vzz_1e21_V_per_m2": 2.87, "asymmetry": 0.05, "isotope": "2H", "quadrupole_coupling_size_MHz": 0.198, "highest_NQR_line_MHz": 0.151}, "H5": {"Vzz_1e21_V_per_m2": 2.81, "asymmetry": 0.04, "isotope": "2H", "quadrupole_coupling_size_MHz": 0.194, "highest_NQR_line_MHz": 0.148}, "H6": {"Vzz_1e21_V_per_m2": 2.86, "asymmetry": 0.06, "isotope": "2H", "quadrupole_coupling_size_MHz": 0.198, "highest_NQR_line_MHz": 0.151}, "H7": {"Vzz_1e21_V_per_m2": 2.84, "asymmetry": 0.22, "isotope": "2H", "quadrupole_coupling_size_MHz": 0.196, "highest_NQR_line_MHz": 0.158}, "H8": {"Vzz_1e21_V_per_m2": 2.94, "asymmetry": 0.08, "isotope": "2H", "quadrupole_coupling_size_MHz": 0.203, "highest_NQR_line_MHz": 0.157}, "H9": {"Vzz_1e21_V_per_m2": 2.68, "asymmetry": 0.08, "isotope": "2H", "quadrupole_coupling_size_MHz": 0.185, "highest_NQR_line_MHz": 0.143}, "H10": {"Vzz_1e21_V_per_m2": 2.79, "asymmetry": 0.08, "isotope": "2H", "quadrupole_coupling_size_MHz": 0.193, "highest_NQR_line_MHz": 0.149}, "H11": {"Vzz_1e21_V_per_m2": 2.62, "asymmetry": 0.08, "isotope": "2H", "quadrupole_coupling_size_MHz": 0.181, "highest_NQR_line_MHz": 0.14}, "H12": {"Vzz_1e21_V_per_m2": 2.63, "asymmetry": 0.1, "isotope": "2H", "quadrupole_coupling_size_MHz": 0.182, "highest_NQR_line_MHz": 0.141}, "O": {"Vzz_1e21_V_per_m2": 17.1, "asymmetry": 0.67, "isotope": "17O", "quadrupole_coupling_size_MHz": 10.6, "highest_NQR_line_MHz": 2.95}, "N1": {"Vzz_1e21_V_per_m2": -7.94, "asymmetry": 0.6, "Vzz_axis": "at 88° to the line to its nearest atom, an H", "isotope": "14N", "quadrupole_coupling_size_MHz": 3.92, "highest_NQR_line_MHz": 3.54}, "N2": {"Vzz_1e21_V_per_m2": -10.1, "asymmetry": 0.51, "Vzz_axis": "at 41° to its shortest bond (to C)", "isotope": "14N", "quadrupole_coupling_size_MHz": 5.0, "highest_NQR_line_MHz": 4.38}, "S1": {"Vzz_1e21_V_per_m2": 19.8, "asymmetry": 0.71, "isotope": "33S", "quadrupole_coupling_size_MHz": 33.2, "highest_NQR_line_MHz": 17.9}, "S2": {"Vzz_1e21_V_per_m2": -20.2, "asymmetry": 0.9, "isotope": "33S", "quadrupole_coupling_size_MHz": 33.9, "highest_NQR_line_MHz": 19.1}}}, "ground_state": {"method": "r²SCAN+rVV10", "program": "dft", "energy_above_hull_meV_per_atom": 236, "magnetic_order": "none"}, "notes_on_the_results": {"notes": ["By Löwdin's projections, N1's p orbital along the axis of Vzz holds 1.53 electrons, and the two across it 1.18 each on average; N2's p orbital along the axis of Vzz holds 1.56 electrons, and the two across it 1.10 each on average. These counts move charge from anions to cations, so they compare only between sites with like neighbours, and to about 0.03 electron. In our tests such counts followed large changes of a gradient, but not always those of about 10%.", "Where the asymmetry is near 1, Vzz's sign and axis say little.", "The remaining notes are on the crystal's structure and ground state.", "Its volume ends 7% smaller than in the measured structure from which it began. The calculation leaves out thermal and zero-point expansion."]}, "run_times": {"this_property": ["r²SCAN+rVV10 single point with electric field gradients (54 atoms, 72 k-points): 22 s on 16 vCPUs (AMD EPYC).", "r²SCAN+rVV10 single point (54 atoms, 72 k-points): 29 s on 16 vCPUs (AMD EPYC).", "Together these used 14 vCPU-minutes."]}}